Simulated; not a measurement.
{"formula": "Li(NH3)B3H8", "space_group": "Cc", "property": "Seebeck coefficient against doping and temperature", "of": {"carriers": "electrons"}, "method": {"name": "Boltzmann equation at a constant relaxation time, on HSE06's bands with spin–orbit coupling, as our own script fitted them to its levels and r²SCAN's", "program": "The DFT code and BoltzTraP2 26.3.1", "known_error": "In our only tests with gaps over 1 eV in r²SCAN, on three oxides and TiCoSb, whose gaps reach 2.2 eV, it fell short of all 14 measured coefficients, typically by a third."}, "notes": ["BoltzTraP2 interpolated the bands from 200 k-points that symmetry leaves distinct, and misses further points near the edges by about 1 meV.", "Each mass is that of one parabolic band with as many electrons and the same conductivity or Seebeck coefficient.", "The values without an axis are for grains of all orientations side by side. In so low a symmetry the axes are the conductivity's principal ones, which are found anew at each doping and temperature.", "While one sign of carrier conducts, the coefficient depends on how the relaxation time changes with energy, and not on its length. The second set of values has scattering in proportion to the density of states, which in doped crystals missed measurements by more, nearly always falling short, and sometimes had the wrong sign.", "The highest power factor is sought among the dopings of 10¹⁷ to 10²¹ per cm³ that give the coefficient the carriers' own sign, and leave the Fermi level within 0.5 eV of the gap.", "Doping only moves the Fermi level in the static crystal's bands, which is crude at 10²¹ per cm³. Phonon drag and polarons are left out, and whether the crystal can be so doped or so heated isn't calculated.", "The remaining notes are on the crystal's structure and ground state.", "The gap in r²SCAN+rVV10 is typically 20 to 30% too narrow, by our tests."], "values": {"net_doping_per_cm3": [1e+18, 1e+19, 1e+20, 1e+21], "seebeck_coefficient_microvolt_per_K": {"300 K": [-571, -375, -193, -73], "600 K": [-681, -483, -290, -117], "900 K": [-729, -531, -334, -145]}, "seebeck_coefficient_with_scattering_by_density_of_states_microvolt_per_K": {"300 K": [-498, -301, -120, -34], "600 K": [-602, -404, -213, -72], "900 K": [-666, -468, -273, -106]}, "seebeck_coefficient_by_axis_microvolt_per_K": {"best conducting": {"300 K": [-570, -374, -194, -79], "600 K": [-686, -489, -296, -121], "900 K": [-734, -536, -339, -147]}, "second": {"300 K": [-574, -377, -195, -67], "600 K": [-678, -480, -286, -110], "900 K": [-724, -526, -329, -139]}, "third": {"300 K": [-569, -372, -187, -72], "600 K": [-675, -477, -284, -121], "900 K": [-728, -530, -334, -151]}}, "conductivity_over_relaxation_time_1e18_per_ohm_m_s": {"300 K": [0.026, 0.26, 2.5, 18], "600 K": [0.021, 0.21, 2.0, 16], "900 K": [0.017, 0.17, 1.7, 14]}, "conductivity_over_relaxation_time_by_axis_1e18_per_ohm_m_s": {"best conducting": {"300 K": [0.034, 0.33, 3.2, 26], "600 K": [0.027, 0.27, 2.6, 23], "900 K": [0.023, 0.23, 2.2, 20]}, "second": {"300 K": [0.028, 0.28, 2.7, 20], "600 K": [0.022, 0.22, 2.2, 17], "900 K": [0.018, 0.18, 1.8, 15]}, "third": {"300 K": [0.017, 0.16, 1.5, 9.6], "600 K": [0.012, 0.12, 1.2, 9.2], "900 K": [0.01, 0.1, 0.98, 8.3]}}, "fermi_level_above_the_conduction_band_bottom_eV": {"300 K": [-0.1, -0.04, 0.03, 0.15], "600 K": [-0.28, -0.16, -0.04, 0.13], "900 K": [-0.48, -0.3, -0.12, 0.1]}, "conductivity_mass_in_electron_masses": {"300 K": [1.1, 1.1, 1.1, 1.5], "600 K": [1.4, 1.4, 1.4, 1.7], "900 K": [1.7, 1.7, 1.7, 2.0]}, "seebeck_mass_in_electron_masses": {"300 K": [1.8, 1.8, 1.9, 2.5], "600 K": [2.1, 2.1, 2.2, 2.2], "900 K": [2.1, 2.1, 2.1, 1.9]}, "highest_power_factor_over_relaxation_time_1e10_W_per_m_K2_s": {"300 K": 11, "600 K": 25, "900 K": 32}, "doping_at_that_power_factor_per_cm3": {"300 K": 5e+20, "600 K": 5e+20, "900 K": 7e+20}, "seebeck_coefficient_at_that_power_factor_microvolt_per_K": {"300 K": -106, "600 K": -161, "900 K": -179}, "gap_of_these_bands_eV": 7.4}, "structure": {"cell": {"a": 8.288, "b": 8.709, "c": 7.927, "beta": 109.76}, "sites": [["Li", "4a", 0, 0.1104, 0], ["B", "4a", 0.0521, 0.2383, 0.6235], ["B", "4a", 0.1317, 0.0704, 0.7589], ["B", "4a", 0.4072, 0.4011, 0.1602], ["N", "4a", 0.477, 0.1698, 0.5581], ["H", "4a", 0.065, 0.2408, 0.4767], ["H", "4a", 0.067, 0.3591, 0.6999], ["H", "4a", -0.0022, 0.3496, 0.1901], ["H", "4a", 0.1864, 0.0414, 0.2055], ["H", "4a", 0.1858, 0.0771, 0.9204], ["H", "4a", 0.2177, 0.1772, 0.7226], ["H", "4a", 0.332, 0.5063, 0.5473], ["H", "4a", 0.3339, 0.382, 0.2667], ["H", "4a", 0.3604, 0.1234, 0.4909], ["H", "4a", 0.3703, 0.2771, 0.0727], ["H", "4a", 0.5637, 0.1026, 0.528]], "relaxed_in": "r²SCAN+rVV10", "starting_structure": "a measured one from the Crystallography Open Database"}, "ground_state": {"method": "r²SCAN+rVV10", "program": "dft", "energy_above_hull_meV_per_atom": 78, "magnetic_order": "none"}, "notes_on_the_results": {"notes": ["The bands are r²SCAN's, corrected by a fit to HSE06's own levels at 56 k-points. Near the edges the fit misses a point that is left out of it by about 4 meV, on average.", "The bands have a gap of 7.40 eV, against a gap of 6.62 eV in r²SCAN with spin–orbit coupling.", "Within 0.3 eV of their bottom, the conduction bands have minima at the zone-boundary point k = (0.5, 0.5, 0) (2 valleys). Here k is in the reciprocal axes of the conventional cell. Valleys with a barrier of under 15 meV between them count as one.", "The remaining notes are on the crystal's structure and ground state.", "Its volume ends 11% smaller than in the measured structure from which it began. The calculation leaves out thermal and zero-point expansion."]}, "run_times": {"this_property": ["r²SCAN single point (32 atoms, 45 k-points): 11 s on 4 vCPUs (AMD EPYC).", "r²SCAN single point (32 atoms, 144 k-points): 9 s on 16 vCPUs (AMD EPYC).", "r²SCAN single point with band energies, 2 runs (32 atoms, 45 k-points): 7 s (bands at 54 k-points) and 13 s (bands at 106 k-points) on 16 vCPUs (AMD EPYC).", "r²SCAN+SOC single point with band energies, 5 runs (32 atoms, 45 k-points): from 10 s (bands at 7 k-points) to 44 s (bands at 177 k-points) on 16 vCPUs (AMD EPYC), summing to 95 s.", "Gaussian-process model of a hybrid's correction to the bands, 3 runs: 1 to 2 s each on 4 vCPUs (AMD EPYC), summing to 5 s.", "HSE06+SOC single point with band energies, 2 runs (32 atoms, 18 k-points, light settings): 1.9 min (bands at 28 k-points) and 3.6 min (bands at 20 k-points) on 16 vCPUs.", "BoltzTraP2, band interpolation and Boltzmann transport (32 atoms, 13 bands, 200 irreducible k-points): 5 s on 4 vCPUs (AMD EPYC).", "BoltzTraP2, band interpolation and search for valleys (32 atoms, 13 bands, 200 irreducible k-points): 2 s on 4 vCPUs (AMD EPYC).", "Together these used 2.0 vCPU-hours."]}}